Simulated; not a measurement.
{"formula": "Hf2Co2Zn", "space_group": "Immm", "property": "magnetic ground state among collinear orders", "method": {"name": "r²SCAN", "program": "dft", "known_error": "On metals of V to Ni other than oxides and halides in our tests, it told rightly whether a magnet has a net moment or is an antiferromagnet in 82 of 96, made strong magnets' net moments 14% too large on average, and gave moments to 13 of 22 that have no magnetic order. Its competing phases and elements may have used any of our builds. Put on one zero, their energies agreed within 0.13 meV per atom in nine of ten, but about one magnetic run in fifty ended in another state."}, "notes": ["The moments are spins alone, and a site's is that within a sphere whose radius is about 0.4 of its atom's shortest bond.", "The values with spin–orbit coupling rest on a further run, with no atom moved and the spins started along c. All the others leave it out.", "r²SCAN puts the magnetic metals Cr, Fe and Co too low in energy beside many of their compounds, so one that has been made can seem unstable, most of all where that element is among its competing phases.", "Plain r²SCAN's moments in the antiferromagnetic metals that we tested were about right where the measured ones are large, but 1 to 2 μB too high where those are about 2 μB or less. Plain r²SCAN also gives moments, small or large, to many metals that have no magnetic order."], "caution": "Some of these results are doubtful; see the notes after them.", "structure": {"cell": {"a": 4.082, "b": 5.106, "c": 7.399}, "sites": [["Hf", "4i", 0, 0, 0.2918], ["Co", "4g", 0, 0.2829, 0], ["Zn", "2b", 0, 0.5, 0.5]], "relaxed_in": "r²SCAN", "starting_structure": "a calculated one, made by putting other elements into a structure from the Materials Project or the Crystallography Open Database and relaxing it with the learned potential PET-OMat"}, "values": {"magnetic_order": "antiferromagnetic", "kind_of_order_is_decided_in_this_method": false, "net_moment_μB_per_formula_unit": 0.0, "site_moments_μB": {"Co": [0.84, -0.84]}, "with_spin_orbit": {"sizes_of_spin_moments_μB": {"Co": 0.84}}, "without_it_on_the_same_k_points": {"sizes_of_spin_moments_μB": {"Co": 0.84}}, "list_of_orders": [{"order": "the ground state's order (spins opposed in none of the Co–Co pairs at 2.89 Å, none at 4.09 Å and all at 4.24 Å)", "energy_meV_per_magnetic_atom": -4.1}, {"order": "spins opposed in none of the Co–Co pairs at 2.89 Å, none at 4.09 Å and half at 4.24 Å", "energy_meV_per_magnetic_atom": -4.0}, {"order": "spins opposed in all of the Co–Co pairs at 2.89 Å, none at 4.09 Å and half at 4.24 Å", "energy_meV_per_magnetic_atom": -2.5}, {"order": "parallel spins", "energy_meV_per_magnetic_atom": 0}]}, "ground_state": {"method": "r²SCAN", "program": "dft", "energy_above_hull_meV_per_atom": 60}, "notes_on_the_results": {"notes": ["By their coarse meshes of k-points, the list's energies can be several meV off.", "The magnetic order is undecided, since the lowest states are too close to rank with confidence. One of them has a net moment of 0.5 μB per formula unit, and the values are for another. Spins are parallel out to 4.08 Å, and opposed in all of the Co–Co pairs at 4.24 Å and in none at 4.65 Å. The spins form alternating (001) layers, 3.7 Å apart.", "This is the lowest state found from 13 collinear starts. The list's distances and energies, per Co, are from rougher runs with fewer k-points, on the structure relaxed from parallel spins. With the two compared states relaxed and with the full k-points, this state lies 4.4 meV per Co below parallel spins. The list leaves out further states, from +3.5 up."]}}